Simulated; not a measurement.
{"formula": "Ta0.25Hf0.75B2", "space_group": "P6/mmm", "property": "random alloy", "of": {"alloy": "Ta1-xHfxB2", "x": 0.75}, "method": {"name": "r²SCAN on a special quasirandom cell of 60 atoms, at 0 K and without the entropy of mixing", "program": "The DFT code, and icet 4.0 for the arrangement", "known_error": "We have no test on such alloys, and in our tests on eight alloys of two metals, the mixing energy missed the measured or fitted one by 17 meV per atom on average, and by 48 in Cu–Au."}, "notes": ["Neither end member was found to have moments, and the cell was calculated without spin.", "The distances are means over each shared site's 12 nearest atoms.", "The formation energy is relative to hcp Hf, bcc Ta and α-rhombohedral B."], "values": {"mixing_energy_meV_per_atom": -6.6, "interaction_parameter_eV_per_shared_site": -0.105, "formation_energy_eV_per_atom": -0.979, "density_g_per_cm3": 11.5, "volume_Å3_per_atom": 9.66, "volume_above_vegards_law_percent": -0.3, "mean_nearest_neighbour_distances_Å": {"Ta–B": 2.48, "Hf–B": 2.49}}, "structure": {"cell": {"a": 3.122, "c": 3.433}, "sites": [[{"Ta": 0.25, "Hf": 0.75}, "1a", 0, 0, 0], ["B", "2d", "1/3", "2/3", 0.5]], "relaxed_in": "r²SCAN", "starting_structure": "one between the relaxed TaB2 and HfB2, both begun in the structure of TaB2, which is a measured one from the Crystallography Open Database"}, "ground_state": {"method": "r²SCAN", "program": "dft", "energy_above_hull_meV_per_atom": 10}, "notes_on_the_results": {"notes": ["Among measured and predicted phases the hull is of HfB2 (P6/mmm), Ta5B12 (R-3m) and Ta3B4 (Immm), and lies 17 meV per atom below the end members in this structure, from which the mixing energy is taken.", "The mixing energy takes the end members on the cell's own k-points, and would be −6.7 meV per atom with them on their usual meshes. In our tests on small cells of metals, the k-points left errors of up to 4 meV per atom in the mixing energy.", "The structure is the supercell's average, in TaB2's symmetry, and the atoms lie up to 0.02 Å from its sites. A learned potential took the relaxation's first steps, and DFT finished it."]}, "run_times": {"this_property": ["r²SCAN single point, 5 runs (3 atoms): from 3 s (448 k-points, spin-polarised) to 25 s (3,600 k-points) on 4 vCPUs, summing to 38 s.", "r²SCAN relaxation (3 atoms, 1,584 k-points, 5 steps): 4 s on 4 vCPUs (Intel Xeon 6975P-C).", "r²SCAN relaxation (3 atoms, 8,820 k-points, 6 steps): 3 s on one H100 GPU.", "r²SCAN single point with band energies (3 atoms, 2,028 k-points, bands at 540 k-points): 5 s on 4 vCPUs (Intel Xeon 6975P-C).", "r²SCAN single point with density of states (3 atoms, 6,137 k-points): 4 s on 4 vCPUs (AMD EPYC 9R05).", "r²SCAN+SOC single point with density of states (3 atoms, 6,137 k-points): 3 s on one H100 GPU.", "The learned potential PET-MAD, first guess at the structure, which DFT may not use (3 atoms): 14 s on 4 vCPUs (AMD EPYC).", "r²SCAN single point, 5 runs (3 atoms): from 4 s (1,210 k-points, light settings) to 36 s (3,600 k-points) on 4 vCPUs (AMD EPYC), summing to 56 s.", "r²SCAN single point (60 atoms, 180 k-points): 3.0 min on 16 vCPUs (AMD EPYC).", "r²SCAN relaxation, 2 runs (3 atoms): 7 s (1,584 k-points, 6 steps) and 15 s (8,379 k-points, 5 steps) on 4 vCPUs (AMD EPYC).", "r²SCAN relaxation (60 atoms, 80 k-points, 5 steps): 2.1 min on 16 vCPUs (AMD EPYC).", "r²SCAN single point with band energies (3 atoms, 1,617 k-points, bands at 500 k-points): 7 s on 4 vCPUs (AMD EPYC).", "The learned potential PET-MAD, relaxations of the shaken end members, with the choice of their supercell (60 atoms): 38 s on 4 vCPUs (AMD EPYC).", "icet and the learned potential PET-MAD, search for a special quasirandom structure, and its relaxation to start DFT from (60 atoms): 33 s on 4 vCPUs (AMD EPYC).", "Together these used 96 vCPU-minutes and 6 s of an H100.", "Of these, the runs added for a random alloy's supercell (methods run: r²SCAN, a learned potential) used 95 vCPU-minutes and 3 s of an H100.", "A calculation may also rest on runs that weren't added for it.", "Its runs, timed or not, include those on its pure end members."]}}